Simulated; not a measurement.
{"formula": "Ag2InS3", "space_group": "Fdd2", "property": "electric field gradients and quadrupole couplings", "method": {"name": "r²SCAN", "program": "dft", "known_error": "In our tests on 74 crystals, 83 quadrupole couplings of various elements lay typically 10% from the measured ones, and within 25% four times in five, though small ones can be far off."}, "notes": ["The gradients are for atoms at rest. Vzz is the tensor's principal value of largest size. A coupling is the size of eQVzz/h, for the isotope's tabulated quadrupole moment Q (Stone, IAEA, INDC(NDS)-0833, 2021). A site's number counts its element's sites in the structure's order.", "Spin–orbit coupling is left out, which can move the gradients at and beside In. In our tests it moved some heavy elements' by next to nothing, and Bi's in Bi₂Se₃ by over half."], "caution": "Some of these results are doubtful; see the notes after them.", "structure": {"cell": {"a": 8.153, "b": 24.528, "c": 11.48}, "sites": [["Ag", "8a", 0, 0, 0], ["Ag", "8a", 0, 0, 0.4954], ["Ag", "16b", 0.0051, 0.1667, 0.4912], ["In", "16b", 0.0096, 0.3326, 0.4953], ["S", "16b", 0.0023, 0.2494, 0.8717], ["S", "16b", 0.0051, 0.4172, 0.8718], ["S", "16b", 0.0073, 0.4153, 0.3683]], "relaxed_in": "r²SCAN", "starting_structure": "a calculated one from the Alexandria database"}, "values": {"sites": {"Ag1": {"Vzz_1e21_V_per_m2": -0.63, "asymmetry": 0.9}, "Ag2": {"Vzz_1e21_V_per_m2": 0.86, "asymmetry": 0.82}, "Ag3": {"Vzz_1e21_V_per_m2": 1.01, "asymmetry": 0.57}, "In": {"Vzz_1e21_V_per_m2": -2.92, "asymmetry": 0.58, "Vzz_axis": "at 32° to its shortest bond (to S)", "isotope": "115In", "quadrupole_coupling_size_MHz": 54.4, "highest_NQR_line_MHz": 8.81}, "S1": {"Vzz_1e21_V_per_m2": 3.78, "asymmetry": 0.96, "isotope": "33S", "quadrupole_coupling_size_MHz": 6.34, "highest_NQR_line_MHz": 3.62}, "S2": {"Vzz_1e21_V_per_m2": 2.7, "asymmetry": 0.31, "isotope": "33S", "quadrupole_coupling_size_MHz": 4.53, "highest_NQR_line_MHz": 2.3}, "S3": {"Vzz_1e21_V_per_m2": -6.51, "asymmetry": 0.75, "isotope": "33S", "quadrupole_coupling_size_MHz": 10.9, "highest_NQR_line_MHz": 5.94}}}, "ground_state": {"method": "r²SCAN", "program": "dft", "energy_above_hull_meV_per_atom": 76, "magnetic_order": "none"}, "notes_on_the_results": {"notes": ["By Löwdin's projections, In's p orbital along the axis of Vzz holds 0.52 electrons, and the two across it 0.51 each on average. These counts move charge from anions to cations, so they compare only between sites with like neighbours, and to about 0.03 electron. In our tests an imbalance of under 0.2 electron followed the gradient poorly.", "At Ag1, Ag2, Ag3, S1, S2 and S3, a coarser mesh of k-points may change the gradient by up to a quarter, or by 0.04 × 10²¹ V/m² where it is small.", "Where the asymmetry is near 1, Vzz's sign and axis say little."]}, "run_times": {"this_property": ["r²SCAN single point with electric field gradients, 2 runs (24 atoms): 27 s (144 k-points) and 44 s (324 k-points) on 16 vCPUs (AMD EPYC).", "r²SCAN single point (24 atoms, 144 k-points): 84 s on 16 vCPUs (Intel Xeon).", "Together these used 41 vCPU-minutes."]}}